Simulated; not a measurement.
{"formula": "Mg2HfO4", "space_group": "C2/m", "property": "point defect", "of": {"defect": "interstitial O"}, "method": {"name": "r²SCAN supercell at one k-point, searched from several starting structures in PBEsol, relaxed in VASP, given its energies by single points in our DFT code, corrected for its size, and set against HSE06's band edges", "program": "VASP 6.6.1 for the supercells' structures, with our DFT code for their energies, our DFT code for the band edges and the permittivity, and pydefect 0.10.1 for the correction", "known_error": "This sort of defect wasn't checked systematically, but donors' levels deeper than 0.1 eV were 0.4 eV from measured ones on average, and anion vacancies' 0.6 eV; formation energies were 0.5 eV off for Schottky and Frenkel pairs, nearly all in halides, and a like calculation of neutral oxygen vacancies was 0.8 eV off. All those tests but the oxygen vacancies' had VASP's energies for the supercells, and not our DFT code's. The cells weren't relaxed again in our DFT code, which would usually change the energies only slightly. A capture's relaxation and emission peak are more sensitive to that."}, "notes": ["Charges from +2 to −2 were calculated, in a supercell of 63 atoms whose images lie 9.8 Å apart. There, at one mean-value k-point, away from Γ, VASP relaxed 18 defect structures with PBEsol, and then, with r²SCAN, the best at each charge that the defect held. A relaxation stops, often at its first step in the second functional, once it is predicted to gain under 4 meV more in the first or 8 meV in the second, and that gain is counted. One that runs out of steps may have up to 50 meV left. The size correction (after Kumagai and Oba) uses a static permittivity of 5.6 to 19.1 by axis.", "The remaining notes are on the crystal's structure and ground state.", "The gap in r²SCAN is typically 20 to 30% too narrow, by our tests."], "caution": "Some of these results are doubtful; see the notes after them.", "structure": {"cell": {"a": 10.979, "b": 3.302, "c": 5.133, "beta": 106.39}, "sites": [["Mg", "4i", 0.3538, 0, 0.4777], ["Hf", "2a", 0, 0, 0], ["O", "4i", 0.1628, 0, 0.3217], ["O", "4i", 0.4478, 0, 0.2057]], "relaxed_in": "r²SCAN", "starting_structure": "a calculated one from the Alexandria database"}, "values": {"host_band_gap_eV": 5.49, "stable_charges": [1, 0, -2], "further_charges_may_be_stable": true, "transition_levels": [{"charges": "+1/0", "above_valence_band_eV": 1.13, "below_conduction_band_eV": 4.36}, {"charges": "0/-2", "above_valence_band_eV": 2.39, "below_conduction_band_eV": 3.09}], "formation_energy_with_fermi_level_at_valence_band_top_eV": {"+2": 1.73, "+1": 1.11, "0": 2.24, "-1": 4.63, "-2": 7.03}, "formation_energy_with_fermi_level_in_mid_gap_eV": 1.54, "growth_for_these_energies": {"favours_the_defect": "most", "chemical_potentials_from_elements_at_0_K_eV": {"O": -1.1}, "in_equilibrium_with": ["the phases into which the crystal would decompose, in its place", "O₂ gas at 1000 K and 1 bar"]}, "opposite_growth": {"chemical_potentials_from_elements_at_0_K_eV": {"O": -5.67}, "in_equilibrium_with": ["the phases into which the crystal would decompose, in its place", "solid HfO₂ from the Materials Project", "solid Hf₆O (structure by analogy)"], "adds_to_formation_energy_eV": 4.57}, "unpaired_electrons": {"+1": 1, "0": 0, "-2": 0}, "capture_of_a_carrier": {"charge_before": 0, "captures": "electron", "zero_phonon_line_eV": 3.09, "relaxation_energy_eV": null, "mean_phonon_energy_meV": null, "huang_rhys_factor": null, "classical_barrier_to_nonradiative_capture_eV": null, "emission_peak_if_radiative_eV": null, "emission_width_at_300_K_eV": null}}, "ground_state": {"method": "r²SCAN", "program": "our DFT code", "energy_above_hull_meV_per_atom": 90, "magnetic_order": "none"}, "notes_on_the_results": {"notes": ["Aligned by the mean electrostatic potential, HSE06's valence-band top lies 0.76 eV below r²SCAN's, and its conduction-band bottom 0.26 eV above r²SCAN's, whose gap is 4.46 eV with the supercell's settings. These values leave out spin–orbit coupling, which hardly changes the ground state's gap. Unless it is said below, a deep level stays put while those edges move, so its depth changes by that edge's shift.", "The formation energies and levels are from single points in our DFT code with r²SCAN, at the same k-point, on the structures that VASP relaxed: the perfect cell's and the defect's at charges of +2, +1, 0, −1 and −2. The elements' energies are our DFT code's too, as the chemical potentials are. The structures, the spins, the orbitals that decide which states count and the relaxation that follows a capture are VASP's. So are r²SCAN's own gap and band edges above, and the energy by which the perfect crystal traps a carrier, which therefore compares only roughly with the energies here.", "The level (0/−2) takes more than one electron at once, but there the charge −1 lies 0.00 eV higher, so near that a negative U isn't shown.", "At a charge of −2, it has 1 Hf at 1.94 Å and 2 Mg at 1.98 Å. At a charge of 0, it has 1 O at 1.52 Å. At a charge of +1, with one unpaired electron and 86% of the atoms' spin on two O, it has 1 O at 1.35 Å, and one O atom has moved 0.8 Å off its site.", "At a charge of +2 it or the atoms near it can rearrange, but the best such structure that was found misses being stable by 0.62 eV where it comes nearest: it has 1 O at 1.37 Å, and one O atom has moved 1.0 Å off its site.", "These energies put the crystal 90 meV per atom above its competing phases of other formulas, so it is taken as level with them, which narrows the chemical potentials' range or fixes them. From its element at 0 K, whatever else that would form, it costs 1.10 eV less.", "At a charge of 0 the defect can capture an electron from the conduction-band bottom, which frees 3.09 eV. The energy that the atoms then give to phonons is uncertain, since before they move the captured carrier may lie partly in a band, so it isn't given, and nor is what follows from it. Any error in HSE06's gap passes into these energies. This capture is at the level (0/−1), 2.39 eV above the valence-band top and 3.09 eV below the conduction-band bottom. That isn't among the levels above, since the state at a charge of −1 misses being stable by 0.00 eV where it comes nearest. In that state, with one unpaired electron and 60% of the atoms' spin on one O, it has 1 Hf at 2.01 Å, 2 Mg at 2.09 Å and 2 O at 2.25 Å. The electron is taken from its band's edge, though by this method it first traps itself in this crystal, by 0.19 eV, which would lower the zero-phonon line by as much.", "O₂ is taken as no richer than at 1000 K and 1 bar, and all else is at 0 K. With the Fermi level less than 1.97 eV below the conduction-band bottom its energy is below zero, so it would form until it had pushed the Fermi level back. No growth is in equilibrium with so unstable a crystal. Its own atoms' chemical potentials are on average 0.09 eV higher than those that are used, and one element's may be many times that, which would shift the formation energies, but not the levels.", "Each charge's spin was chosen at a k-point that splits degenerate levels, and in PBEsol unless another came close there, so a higher one may be the true one. Only its likeliest places were calculated, so a lower one may have been missed. Only the nearest neighbours are listed, so longer bonds may be left out. HSE06 often makes so wide a gap too narrow, by a few tenths of an eV or, in the widest, by over 2 eV, so levels may lie further from one edge or both than is given, and one just inside the true gap may be missed. The edges' error also passes into the formation energies of charged states, and of those with a shallow or localised carrier."]}, "run_times": {"this_property": ["Our DFT code, r²SCAN single point (7 atoms, 120 k-points): 6 s on 4 vCPUs (AMD EPYC).", "Our DFT code, HSE06 single point with band energies (7 atoms, 72 k-points, bands at 1 k-point): 24 s on 16 vCPUs (AMD EPYC).", "Our DFT code, r²SCAN single point with band energies (7 atoms, 225 k-points, bands at 4 k-points): 8 s on 4 vCPUs (AMD EPYC).", "Our DFT code, r²SCAN DFPT Γ-point phonons, permittivity and Born charges with their ground state (7 atoms, 120 k-points, further k-points of its own for the field's response): 14 s on 16 vCPUs (AMD EPYC).", "pydefect, finite-size charge corrections, 22 runs: 2 to 3 s each on 4 vCPUs, summing to 62 s.", "Our DFT code, r²SCAN single point, 6 runs (1 k-point): from 19 s (63 atoms) to 62 s (64 atoms, spin-polarised, charged cell) on 4 vCPUs (Intel Xeon), summing to 4.1 min.", "Its runs, timed or not, include those on the perfect crystal, and any on an element, but not those behind its hull of competing phases."]}}